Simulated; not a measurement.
{"material": "NiAl(110) on YF₃(111) (β-YF₃ structure)", "family": "metal films on oxides and halides", "design": {"metal": "NiAl(110)", "substrate": "YF3(111)"}, "interface": "NiAl(110) on YF₃(111) (β-YF₃ structure)", "metal_structure": "caesium chloride", "model": "A clean film on a clean face, at 0 K. It is strained to a common cell with at least six of its atoms to a layer, and never to a smaller one or a multiple of that, even where the two lattices match, so it usually meets the face at many different sites. The work of adhesion is the work to part them, or twice the metal's surface energy if that is less. The contact angle follows from it by the Young–Dupré equation.", "method": "r²SCAN+rVV10 with PAW at 450 eV, in the DFT code. The learned potential PET-MAD searched for the face's reconstruction and the film's placing, and DFT relaxed the lowest that it found, with the ceramic's lower half held and the film's outer layers rigid. There is no dipole correction. Each material's crystal and surface energy, and an insulator's band edges, were calculated once beforehand, and aren't among this design's timed runs.", "check_against_measurements": {"summary": "The work of adhesion was compared with published wetting, mostly read at second hand (Harding 1970, Ogino 1973, Li 1992, Gladkikh 2015, and others). Nearly all is of liquid drops, whose works were divided by 0.78, the median ratio of the liquids' measured tensions to the calculated surface energies. On 46 pairs, changes were 0.73 J/m² off, against 0.84 for predicting none, but changes of substrate alone were no better than predicting none, and Fe, Co and Ni on silica came out about 1 J/m² too low. So the least change is supported only for a change of metal. A single contact angle, fitted to all pairs, does better, at 0.60. Pairs that reacted in the laboratory were left out, though some are allowed here, such as Ti on MgO. The angle was not scored, and the height and the barrier are unchecked. Three pairs that were found later, on Y₂O₃ and BaTiO₃, were missed by 0.4 to 0.6 J/m², and leave those figures nearly as they are. Only 16 of the listed crystals were compared, so the rest are unchecked, as are films of Sb, Bi and compounds.", "properties": {"work of adhesion": {"bar": "missed, with an error in a change of 0.73 J/m² where at most 0.45 was allowed, and 73% of signs right where 80% were needed", "least_change_taken_as_resolved": "0.8 J/m²"}}, "failed": {"a work of adhesion's change between two substrates": "an error in a change of 0.68 J/m², against a bar of 0.45 and 0.60 for predicting no change"}}, "warnings": ["The film is perfectly ordered, and none of its elements is let gather at a face. Its contact angle is only formal."], "work_of_adhesion_J_per_m2": 0.59, "work_to_part_J_per_m2": 0.59, "work_to_part_before_sides_relax_J_per_m2": 1.13, "work_to_part_by_PET_MAD_J_per_m2": 0.46, "given_back_as_sides_relax_J_per_m2": {"film": 0.08, "ceramic": 0.46}, "contact_angle_degrees": 135, "metal_surface_energy_J_per_m2": 2.0, "ceramic_surface_energy_mean_of_both_faces_J_per_m2": 0.97, "first_layer_above_highest_ceramic_atom_angstrom": 1.87, "first_layer_to_nearest_ceramic_atom": {"Al–F": {"least_angstrom": 1.83, "mean_angstrom": 2.56, "film_atoms": 10, "film_atoms_near_the_least": 5, "near_means_within_angstrom": 0.35}, "Al–Y": {"least_angstrom": 3.14, "mean_angstrom": 3.6, "film_atoms": 10, "film_atoms_near_the_least": 3, "near_means_within_angstrom": 0.35}, "Ni–F": {"least_angstrom": 2.18, "mean_angstrom": 3.04, "film_atoms": 10, "film_atoms_near_the_least": 1, "near_means_within_angstrom": 0.35}, "Ni–Y": {"least_angstrom": 2.97, "mean_angstrom": 3.78, "film_atoms": 10, "film_atoms_near_the_least": 1, "near_means_within_angstrom": 0.35}}, "in_the_top_angstrom_of_a_cell_of_the_bare_face": "4 F", "area_angstrom2": 119.0, "film_principal_strains": [0.0408, -0.0092], "angle_as_laid_between_film_shortest_in_plane_bond_and_face_shortest_repeat_degrees": 37.2, "k_mesh": [3, 2, 1], "electron_barrier_with_HSE06_edges_eV": 3.53, "ceramic_HSE06_gap_on_its_mesh_eV": 10.32, "barrier_range_over_the_middle_atoms_eV": 0.8, "barrier_definition": "The bulk's HSE06 conduction edge, lined up on the electrostatic potential at the slab's middle atoms, less the slab's r²SCAN+rVV10 Fermi level. The range is the span of those atoms' line-ups. That span is between single sites of a thin, relaxed slab, and isn't the mean's error. In 173 test designs the innermost atoms alone moved the mean by at most about 0.25 eV.", "bulk_HSE06_and_r2SCAN_edges_seconds_on_16_CPUs": 31, "crystals": ["YF₃ is indexed in Pnma, with a = 6.364 Å, b = 6.838 Å, c = 4.347 Å, as DFT relaxed it. It started from the Crystallography Open Database's entry 4124705, which PET-MAD relaxed first.", "NiAl is indexed in Pm-3m, with a = 2.857 Å, as DFT relaxed it. It started from the Crystallography Open Database's entry 9008802, which PET-MAD relaxed first."], "structure_relaxed_by_PET_MAD": {"cell_angstrom": [[2.452, 7.723, 0.0], [-12.963, 7.723, 0.0], [0.0, 0.0, 28.306]], "elements": ["F", "F", "F", "F", "F", "F", "F", "F", "Y", "Y", "F", "F", "F", "F", "Y", "Y", "Y", "Y", "F", "F", "F", "F", "Y", "Y", "F", "F", "F", "F", "F", "F", "F", "F", "F", "F", "F", "F", "F", "F", "F", "F", "Y", "Y", "F", "F", "F", "F", "Y", "Y", "Y", "Y", "F", "F", "F", "F", "Y", "Y", "F", "F", "F", "F", "F", "F", "F", "F", "F", "F", "F", "F", "F", "F", "F", "F", "Y", "Y", "F", "F", "F", "F", "Y", "Y", "Y", "Y", "F", "F", "F", "F", "Y", "Y", "F", "F", "F", "F", "F", "F", "F", "F", "Al", "Al", "Al", "Al", "Al", "Al", "Al", "Al", "Al", "Al", "Ni", "Ni", "Ni", "Ni", "Ni", "Ni", "Ni", "Ni", "Ni", "Ni", "Al", "Al", "Al", "Al", "Al", "Al", "Al", "Al", "Al", "Al", "Ni", "Ni", "Ni", "Ni", "Ni", "Ni", "Ni", "Ni", "Ni", "Ni", "Al", "Al", "Al", "Al", "Al", "Al", "Al", "Al", "Al", "Al", "Ni", "Ni", "Ni", "Ni", "Ni", "Ni", "Ni", "Ni", "Ni", "Ni", "Al", "Al", "Al", "Al", "Al", "Al", "Al", "Al", "Al", "Al", "Ni", "Ni", "Ni", "Ni", "Ni", "Ni", "Ni", "Ni", "Ni", "Ni"], "positions_angstrom": [[-0.987, 6.795, 5.5], [-8.694, 6.795, 5.5], [-4.202, 9.052, 5.818], [-11.909, 9.052, 5.818], [-0.97, 3.662, 6.091], [-6.226, 11.386, 6.091], [-3.184, 5.338, 6.112], [-8.44, 13.062, 6.112], [-2.946, 7.451, 6.529], [-10.653, 7.451, 6.529], [-5.092, 3.462, 6.693], [-10.348, 11.185, 6.693], [-1.115, 8.984, 6.56], [-8.822, 8.984, 6.56], [0.453, 7.324, 7.004], [-7.254, 7.324, 7.004], [-2.931, 3.373, 7.166], [-8.186, 11.096, 7.166], [-1.232, 1.601, 7.388], [-6.487, 9.324, 7.388], [-5.026, 6.955, 7.369], [-10.282, 14.678, 7.369], [0.62, 2.959, 7.475], [-4.636, 10.682, 7.475], [0.86, 5.274, 7.773], [-6.847, 5.274, 7.773], [-1.487, 6.739, 8.098], [-9.194, 6.739, 8.098], [-3.244, 8.944, 8.188], [-10.951, 8.944, 8.188], [-1.248, 3.982, 8.595], [-6.503, 11.705, 8.595], [-3.598, 4.926, 8.676], [-8.853, 12.649, 8.676], [0.817, 7.484, 9.17], [-6.89, 7.484, 9.17], [-3.288, 2.166, 9.217], [-8.543, 9.89, 9.217], [-5.745, 3.548, 9.325], [-11.0, 11.272, 9.325], [-5.464, 5.787, 9.659], [-10.72, 13.51, 9.659], [0.08, 1.859, 9.786], [-5.176, 9.582, 9.786], [-3.614, 7.111, 9.885], [-11.321, 7.111, 9.885], [-1.919, 5.578, 10.058], [-7.174, 13.301, 10.058], [-2.996, 9.286, 10.403], [-10.698, 9.276, 10.38], [-1.273, 7.744, 10.622], [-8.996, 7.74, 10.618], [0.284, 5.228, 10.718], [-7.398, 5.259, 10.766], [-1.879, 1.378, 10.768], [-7.132, 9.099, 10.773], [-1.62, 3.593, 11.15], [-6.878, 11.322, 11.172], [-3.988, 4.97, 11.279], [-9.285, 12.698, 11.238], [1.904, 7.351, 11.376], [-5.735, 7.293, 11.362], [-1.262, 9.941, 11.869], [-8.989, 9.992, 11.723], [-3.565, 10.888, 12.07], [-11.315, 10.85, 12.07], [-1.587, 5.891, 12.366], [-9.418, 5.87, 12.287], [-3.368, 8.12, 12.368], [-11.158, 8.134, 12.377], [-0.509, 1.875, 12.727], [-5.756, 9.589, 12.627], [-0.215, 4.153, 12.826], [-5.489, 11.908, 12.92], [0.073, 7.932, 13.221], [-7.602, 7.931, 12.991], [1.622, 5.46, 13.088], [-5.984, 5.379, 13.316], [-4.208, 3.929, 13.274], [-9.448, 11.614, 13.22], [2.247, 7.529, 13.59], [-5.438, 7.571, 13.534], [-3.671, 6.029, 13.952], [-9.002, 13.783, 13.947], [-2.145, 3.658, 13.789], [-7.406, 11.427, 13.902], [-1.911, 7.479, 14.042], [-9.599, 7.482, 13.879], [-1.855, 9.786, 14.546], [-9.411, 9.628, 14.194], [-4.67, 10.94, 14.768], [-10.848, 11.656, 14.96], [-0.504, 5.498, 14.658], [-8.259, 5.793, 14.488], [-3.886, 8.412, 14.748], [-11.608, 8.52, 14.859], [-1.918, 9.898, 16.556], [-0.78, 13.687, 16.832], [-3.624, 14.462, 16.832], [-4.84, 10.674, 16.561], [-6.431, 15.271, 16.949], [-7.661, 11.396, 16.751], [-9.342, 16.052, 16.71], [-8.094, 19.93, 16.669], [-12.164, 16.78, 16.728], [-10.958, 20.745, 16.549], [0.032, 11.41, 16.931], [-1.276, 7.568, 16.93], [-1.59, 16.037, 16.878], [-2.718, 12.174, 16.927], [-4.392, 16.778, 16.883], [-5.704, 12.971, 16.918], [-7.129, 17.558, 16.937], [-8.459, 13.718, 16.936], [-10.288, 18.4, 16.978], [-11.322, 14.525, 16.881], [-1.383, 11.789, 18.824], [-0.204, 15.659, 18.82], [-2.992, 16.422, 18.789], [-4.235, 12.556, 18.776], [-5.812, 17.203, 18.825], [-7.073, 13.326, 18.827], [-8.683, 17.986, 18.742], [-9.921, 14.106, 18.796], [-11.563, 18.738, 18.846], [-12.742, 14.89, 18.801], [-0.621, 9.459, 18.8], [0.673, 13.347, 18.818], [-2.195, 14.108, 18.84], [-3.426, 10.248, 18.7], [-5.016, 14.872, 18.868], [-6.229, 11.007, 18.769], [-7.928, 15.669, 18.823], [-6.672, 19.516, 18.778], [-10.712, 16.427, 18.816], [-9.511, 20.299, 18.731], [-2.009, 9.86, 20.786], [-0.783, 13.722, 20.786], [-3.621, 14.494, 20.786], [-4.847, 10.632, 20.786], [-6.459, 15.266, 20.786], [-7.685, 11.405, 20.786], [-9.296, 16.039, 20.786], [-8.071, 19.9, 20.786], [-12.134, 16.811, 20.786], [-10.908, 20.673, 20.786], [0.023, 11.405, 20.786], [-1.203, 7.543, 20.786], [-1.589, 16.039, 20.786], [-2.815, 12.177, 20.786], [-4.427, 16.811, 20.786], [-5.653, 12.95, 20.786], [-7.265, 17.583, 20.786], [-8.49, 13.722, 20.786], [-10.102, 18.356, 20.786], [-11.328, 14.494, 20.786], [-1.396, 11.791, 22.806], [-0.17, 15.653, 22.806], [-3.008, 16.425, 22.806], [-4.234, 12.563, 22.806], [-5.846, 17.197, 22.806], [-7.072, 13.336, 22.806], [-8.684, 17.97, 22.806], [-9.909, 14.108, 22.806], [-11.521, 18.742, 22.806], [-12.747, 14.88, 22.806], [-0.59, 9.474, 22.806], [0.636, 13.336, 22.806], [-2.202, 14.108, 22.806], [-3.428, 10.246, 22.806], [-5.04, 14.88, 22.806], [-6.266, 11.019, 22.806], [-7.878, 15.653, 22.806], [-6.652, 19.514, 22.806], [-10.715, 16.425, 22.806], [-9.49, 20.286, 22.806]]}, "structure_relaxed_by_DFT": {"cell_angstrom": [[2.452, 7.723, 0.0], [-12.963, 7.723, 0.0], [0.0, 0.0, 28.306]], "elements": ["F", "F", "F", "F", "F", "F", "F", "F", "Y", "Y", "F", "F", "F", "F", "Y", "Y", "Y", "Y", "F", "F", "F", "F", "Y", "Y", "F", "F", "F", "F", "F", "F", "F", "F", "F", "F", "F", "F", "F", "F", "F", "F", "Y", "Y", "F", "F", "F", "F", "Y", "Y", "Y", "Y", "F", "F", "F", "F", "Y", "Y", "F", "F", "F", "F", "F", "F", "F", "F", "F", "F", "F", "F", "F", "F", "F", "F", "Y", "Y", "F", "F", "F", "F", "Y", "Y", "Y", "Y", "F", "F", "F", "F", "Y", "Y", "F", "F", "F", "F", "F", "F", "F", "F", "Al", "Al", "Al", "Al", "Al", "Al", "Al", "Al", "Al", "Al", "Ni", "Ni", "Ni", "Ni", "Ni", "Ni", "Ni", "Ni", "Ni", "Ni", "Al", "Al", "Al", "Al", "Al", "Al", "Al", "Al", "Al", "Al", "Ni", "Ni", "Ni", "Ni", "Ni", "Ni", "Ni", "Ni", "Ni", "Ni", "Al", "Al", "Al", "Al", "Al", "Al", "Al", "Al", "Al", "Al", "Ni", "Ni", "Ni", "Ni", "Ni", "Ni", "Ni", "Ni", "Ni", "Ni", "Al", "Al", "Al", "Al", "Al", "Al", "Al", "Al", "Al", "Al", "Ni", "Ni", "Ni", "Ni", "Ni", "Ni", "Ni", "Ni", "Ni", "Ni"], "positions_angstrom": [[-0.987, 6.795, 5.5], [-8.694, 6.795, 5.5], [-4.202, 9.052, 5.818], [-11.909, 9.052, 5.818], [-0.97, 3.662, 6.091], [-6.226, 11.386, 6.091], [-3.184, 5.338, 6.112], [-8.44, 13.062, 6.112], [-2.946, 7.451, 6.529], [-10.653, 7.451, 6.529], [-5.092, 3.462, 6.693], [-10.348, 11.185, 6.693], [-1.115, 8.984, 6.56], [-8.822, 8.984, 6.56], [0.453, 7.324, 7.004], [-7.254, 7.324, 7.004], [-2.931, 3.373, 7.166], [-8.186, 11.096, 7.166], [-1.232, 1.601, 7.388], [-6.487, 9.324, 7.388], [-5.026, 6.955, 7.369], [-10.282, 14.678, 7.369], [0.62, 2.959, 7.475], [-4.636, 10.682, 7.475], [0.86, 5.274, 7.773], [-6.847, 5.274, 7.773], [-1.487, 6.739, 8.098], [-9.194, 6.739, 8.098], [-3.244, 8.944, 8.188], [-10.951, 8.944, 8.188], [-1.248, 3.982, 8.595], [-6.503, 11.705, 8.595], [-3.598, 4.926, 8.676], [-8.853, 12.649, 8.676], [0.817, 7.484, 9.17], [-6.89, 7.484, 9.17], [-3.288, 2.166, 9.217], [-8.543, 9.89, 9.217], [-5.745, 3.548, 9.325], [-11.0, 11.272, 9.325], [-5.464, 5.787, 9.659], [-10.72, 13.51, 9.659], [0.08, 1.859, 9.786], [-5.176, 9.582, 9.786], [-3.614, 7.111, 9.885], [-11.321, 7.111, 9.885], [-1.919, 5.578, 10.058], [-7.174, 13.301, 10.058], [-2.988, 9.285, 10.415], [-10.701, 9.274, 10.395], [-1.272, 7.742, 10.579], [-9.002, 7.741, 10.579], [0.284, 5.232, 10.661], [-7.406, 5.268, 10.71], [-1.884, 1.357, 10.813], [-7.134, 9.081, 10.802], [-1.601, 3.582, 11.112], [-6.863, 11.312, 11.124], [-3.994, 4.944, 11.239], [-9.305, 12.68, 11.204], [1.923, 7.339, 11.356], [-5.724, 7.287, 11.345], [-1.27, 9.949, 11.84], [-8.994, 10.016, 11.672], [-3.581, 10.877, 12.036], [-11.34, 10.848, 12.038], [-1.567, 5.89, 12.315], [-9.437, 5.86, 12.233], [-3.339, 8.144, 12.323], [-11.155, 8.152, 12.348], [-0.521, 1.858, 12.699], [-5.755, 9.569, 12.602], [-0.233, 4.148, 12.827], [-5.493, 11.895, 12.888], [0.06, 7.928, 13.108], [-7.626, 7.94, 12.906], [1.589, 5.459, 13.04], [-5.995, 5.378, 13.216], [-4.251, 3.92, 13.291], [-9.477, 11.604, 13.202], [2.228, 7.512, 13.601], [-5.464, 7.556, 13.548], [-3.679, 6.042, 13.834], [-9.024, 13.777, 13.839], [-2.181, 3.668, 13.688], [-7.426, 11.412, 13.792], [-1.913, 7.484, 14.023], [-9.609, 7.454, 13.868], [-1.831, 9.768, 14.513], [-9.455, 9.606, 14.09], [-4.675, 10.935, 14.732], [-10.841, 11.696, 14.945], [-0.536, 5.526, 14.634], [-8.227, 5.801, 14.361], [-3.887, 8.407, 14.689], [-11.619, 8.482, 14.856], [-1.922, 9.912, 16.576], [-0.787, 13.71, 16.835], [-3.635, 14.479, 16.804], [-4.834, 10.71, 16.544], [-6.434, 15.288, 16.92], [-7.662, 11.417, 16.768], [-9.332, 16.076, 16.715], [-8.098, 19.94, 16.672], [-12.168, 16.796, 16.719], [-10.961, 20.754, 16.55], [0.04, 11.42, 16.93], [-1.296, 7.576, 16.928], [-1.581, 16.08, 16.867], [-2.714, 12.2, 16.924], [-4.389, 16.804, 16.892], [-5.722, 12.981, 16.94], [-7.122, 17.584, 16.96], [-8.458, 13.74, 16.934], [-10.314, 18.412, 16.977], [-11.321, 14.534, 16.888], [-1.387, 11.793, 18.812], [-0.212, 15.672, 18.803], [-2.988, 16.435, 18.771], [-4.235, 12.563, 18.76], [-5.807, 17.212, 18.823], [-7.082, 13.338, 18.825], [-8.698, 17.996, 18.719], [-9.927, 14.116, 18.774], [-11.572, 18.747, 18.841], [-12.751, 14.896, 18.774], [-0.626, 9.468, 18.794], [0.67, 13.356, 18.806], [-2.208, 14.111, 18.837], [-3.424, 10.263, 18.693], [-5.022, 14.88, 18.853], [-6.226, 11.019, 18.766], [-7.921, 15.681, 18.817], [-6.68, 19.525, 18.783], [-10.726, 16.432, 18.814], [-9.527, 20.308, 18.729], [-2.017, 9.864, 20.767], [-0.791, 13.726, 20.767], [-3.629, 14.498, 20.767], [-4.854, 10.636, 20.767], [-6.466, 15.27, 20.767], [-7.692, 11.409, 20.767], [-9.304, 16.043, 20.767], [-8.078, 19.904, 20.767], [-12.142, 16.815, 20.767], [-10.916, 20.676, 20.767], [0.015, 11.409, 20.767], [-1.211, 7.547, 20.767], [-1.597, 16.043, 20.767], [-2.823, 12.181, 20.767], [-4.434, 16.815, 20.767], [-5.66, 12.953, 20.767], [-7.272, 17.587, 20.767], [-8.498, 13.726, 20.767], [-10.11, 18.36, 20.767], [-11.336, 14.498, 20.767], [-1.404, 11.795, 22.787], [-0.178, 15.656, 22.787], [-3.016, 16.429, 22.787], [-4.242, 12.567, 22.787], [-5.853, 17.201, 22.787], [-7.079, 13.34, 22.787], [-8.691, 17.973, 22.787], [-9.917, 14.112, 22.787], [-11.529, 18.746, 22.787], [-12.755, 14.884, 22.787], [-0.598, 9.478, 22.787], [0.628, 13.339, 22.787], [-2.21, 14.112, 22.787], [-3.436, 10.25, 22.787], [-5.047, 14.884, 22.787], [-6.273, 11.022, 22.787], [-7.885, 15.656, 22.787], [-6.659, 19.518, 22.787], [-10.723, 16.429, 22.787], [-9.497, 20.29, 22.787]]}, "run_times": ["search of a film's placings with PET-MAD (176 atoms): 181 s on 16 vCPUs (AMD EPYC).", "r²SCAN+rVV10 relaxation of a slab, 5 runs (80 to 176 atoms): 69 to 1,317 s each on 16 vCPUs (AMD EPYC, Intel Xeon).", "r²SCAN+rVV10 levels of a slab (176 atoms): 184 s on 16 vCPUs (Intel Xeon)."]}